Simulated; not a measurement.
{"film": "amorphous In–Hf–Zn oxide (In:Hf:Zn = 3:1:2)", "defect": "a proton", "series": "Protons in whole cells of amorphous oxides, from film to film", "method": "Plane-wave PAW DFT in our DFT code, at the one k-point (¼, ¼, ¼) and at the film's own fixed lattice. r²SCAN found the structures, with the middle of a smooth cutoff at 330 eV in the searches and then at 540 eV. HSE06, DD-PBE0 and HISS are single points at those structures, at 510 eV. DD-PBE0 has 1/ε∞ = 0.251 of exact exchange, by the film's calculated ε∞, and HISS is a double range-separated hybrid. An even number of electrons was relaxed without spin, and then tested for a lower magnetic state in r²SCAN, but not in the hybrids. \"HSE06, relaxed\" has each structure converged again in HSE06. The search alone was at the k-point (½, ½, ½). A site is named by the metals about its O in the perfect film. The proton was relaxed from three starts on every O, and from more on the lower ones, with no anneal of the film. The hydride was relaxed in holes throughout the cell, and again about the lowest. A minimum or a hop wasn't kept if its atoms that move over 0.5 Å are 20 or more, and form a chain across the cell, and so join their own images. A glass can relax for good when it's disturbed. So at low or limiting minima the defect was undone and the film relaxed, and any gain of over 0.05 eV was added back there, and at each minimum that is nearer to that film than to the first. That test can miss a gain, so a low site may still owe some of its depth to one. It can also find a gain that a form hadn't taken, which puts that form too high. At −1, H was also searched throughout the cell as a hydroxyl beside two electrons that metals trap, mostly by drawing two metals together as the O between them made way, or by making room for a lone pair on any Sn, Sb or Ge. That search was at (¼, ¼, ¼), and passed over any form whose undoing left the glass itself lower. Each such form has its own correction for images. It had no hops, so how fast it arises is unknown. Hops between those minima were then tried in rounds, the likeliest to carry the flow first, by nudged elastic bands or from guessed saddles, and each saddle was converged and relaxed down both sides. It gets the lesser of their gains, and lies no lower than either. A converged elastic band also joins its own ends, at its top, and a low one that failed to was run longer, with twice the images. A band can step over a narrow saddle or a gain, or pass through a minimum or a hop that spans the cell, and so may join its ends too low. The search paired only minima whose O lie within 3.5 Å in the perfect film, and tried at most two hops between two O. But the film can shift two O together, so a last stage also allowed pairs whose O lie further apart, and any hop that was guessed to be low. It tried those that were likely to lower the way across, in up to six rounds. The long-range barrier is the top of the lowest way that was found from a site to its own periodic image, over the cell's lowest site, without the zero-point energy. The diffusivity D is that of one defect in equilibrium on the whole periodic network, as the mean of three axes. The search aims at the lowest way in any direction, so D is often that of one channel, which repeats from cell to cell. Rates are from harmonic transition-state theory with quantum modes and no thermal expansion, times Skodje and Truhlar's tunnelling factor for a parabolic barrier. A prefactor is one saddle's rate divided by exp(−barrier/kT), so it includes the zero-point energy, which the barrier leaves out. Every method's rate has r²SCAN's prefactor, in which any other mode within 15 cm⁻¹ of zero counts as 15. The modes are the whole cell's, at the search's settings. A site's share of the time includes its vibrations' free energy, and a rate from the lowest site counts only for that site's share. Only the sites and saddles that matter most were converged at 540 eV, and have their own hybrids and modes. The rest keep the search's energies, moved as those moved on average, though a hybrid can reorder them by a few tenths of an eV. A step's free energy is never taken as lower than that of either end. Where unconverged minima more than halved D in that way, the weightiest were converged too. A missed hop would make D too low, and a missed deeper site too high. A real film also has rarer and deeper sites than one cell, and other defects that trap, so fewer defects should move more slowly there. A formation energy has the Fermi level at the same method's conduction edge, with the atoms at rest, counts O from ½O₂ and H from ½H₂, and has Kumagai and Oba's correction for a charge's images, as the mean over the cell's converged structures at that charge. The level is the Fermi level at which the lowest forms that were found at the two charges tie, wherever they lie in the cell. It's counted from that edge, so one in the gap is negative. D at the edge is for the Fermi level at the conduction edge, if the proton freely becomes the cell's lowest hydride or, where that was searched, its lowest hydroxyl beside two trapped electrons, which are assumed not to move. It counts H's own three modes in each. A hydride can in fact hop, which may raise it by several decades where the (+1/−1) level is in the gap, while a lower form at −1 would lower it. A metal counts as bonded to O and to H within 2.65 and 2.45 Å for In, 2.75 and 2.45 Å for Hf and 2.5 and 2.25 Å for Zn. A bond to O is broken or made if it passes that by 0.15 Å on both sides.", "film's_making": "The film is modelled by 6 cubic and periodic cells of 145 atoms, with no surface and no hydrogen of their own. They're fully oxidised (In at +3, Hf at +4, Zn at +2), so no cation dopes them, and they have no carriers. A learned potential cooled each from a melt, at 30 K/ps from 1,900 to 700 K, at no pressure. Its cations began mixed at random, and cells so small can't show whether they would separate. 1 more of this film's cells was dropped for beginning to crystallise. r²SCAN relaxed the cells to zero pressure, though a cube keeps a shear stress, mostly of 1 to 2 GPa, and aged them: it put a vacancy (neutral, and +2) or a proton at each O, or a hydride beside each metal atom, relaxed, undid that and relaxed again, and kept forms that were over 0.04 eV lower with no O–O or metal–metal bond. A wider search can still find lower ones. A sputtered or ALD film isn't made so, and its structure may differ.", "known_errors": "The following tests are of the same methods in amorphous In–Ga–Zn oxides, and not in this film. In six cells of different compositions, r²SCAN's search went on with more starts at every O and about 70% more hops, but within its limits on which minima it pairs. That moved the barrier by at most 0.04 eV (3%), and D at 300 °C by at most 0.4 of a decade. An anneal by a learned potential, of 32 ps at up to 900 K, then led to a deeper site in two, by 0.12 and 0.18 eV (9 and 15% of the barrier, and about a decade in D), or in all six, by up to 0.5, if changes that span the cell count. In 14 cells the lowest site and the two weightiest saddles were converged again in a cell eight times as large, in r²SCAN at the lower cutoff and with no new search. The heights of 27 saddles moved by 0.12 eV (root mean square; 9% of the mean barrier), and by up to 0.3, while 1 didn't converge. None of those cells was of lowered density. Some of a site's depth in a hybrid may be a gain of the film's that r²SCAN lacks. The remaining tests were of single hops in such films. At the full cutoff and with opposite finite differences, 12 hops' r²SCAN prefactors moved by 0.08 of a decade (root mean square; 20%), but the harmonic approximation itself wasn't tested. At the same structures, 31 r²SCAN barriers differed in VASP by 0.05 eV (root mean square; 6%). Against the RPA at the same structures, 36 barriers of defects with H were on average 12% lower in r²SCAN, and 7 to 8% in HSE06 and DD-PBE0, while HISS's scattered by 12%. For 24 of bare vacancies, the root mean square difference was 5% in HSE06 and DD-PBE0, 10% in r²SCAN and 14% in HISS.", "lab_check": "Nothing that this method gives for defects in this film has been checked against measurements. Against six measured amorphous oxides with Sn or Mg, HSE06's gaps were on average 31% too narrow, and HISS's and DD-PBE0's 12 and 15% off (root mean squares). What follows is of the same method in oxides of In, Ga and Zn alone. For H⁺ in crystalline In₂O₃, HSE06's diffusivity at 450 °C was 6 times the measured one, within our bar of 30 times, but its activation energy was 44% (0.21 eV) too high, which misses our bar of 25%. In amorphous InGaZnO₄, HSE06's diffusivity (a geometric mean of eight cells) was off from four measured ones by a factor of 12 (from the logarithms' root mean square), within the bar of 30, being about 12 times too low at 100 °C and 19 times too high at 400. Its activation energy was 54% (0.44 eV) over the slope through those four, which misses the bar of 25%, and the other methods' were 46 to 68% over. The search was widened after the first comparison, in which HSE06 had a factor of 14 and 61%. The four are from one study, by way of a later paper's figure, of films rich in H whose ratio we took to be 1:1:1, and don't lie on one line: deuterium's slope up to 200 °C is 0.89 eV, and H's from 300 °C is 1.29. In crystalline ZnO, where we set no bar as measured slopes disagree, HSE06's diffusivity at 300 °C was about 85 times two measured ones, which traps may lower. Models of films' anneals and transistors' drift that were built on like calculations have missed their tests against measurements.", "cell": {"name": "cell 2", "atoms": "In30 Hf10 Zn20 O85", "side_Å": 12.21, "film's_density_g/cm³": 7.16, "defects_per_cm³": "5e+20"}, "search": "387 relaxations and 371 tried hops (11 of them in the last stage) gave 316 minima and 301 saddles that were kept. Of those, 5 sites and 14 tops were converged at 540 eV and kept, which in r²SCAN at 300 °C have 97% of the defect's time and 87% of the resistance. The main ones are given.", "lowest_sites": [{"site": "O 101 (In2Zn)", "hydrogen": [{"nearest_O_Å": 0.976, "next_O_Å": 2.04, "between_those_O_Å": 2.94, "nearest_O's_metals": "Zn at 2.16 Å (4 O), In at 2.26 Å (6 O), In at 2.27 Å (5 O)", "Bader_charge_e": 0.59}], "film's_change": {"furthest_move": "In by 0.34 Å", "bonds_made": "1 In–O"}, "over_the_lowest_eV": {"r²SCAN": 0.0, "HSE06": 0.0, "DD-PBE0": 0.0, "HISS": 0.0, "HSE06, relaxed": 0.0}, "share_of_the_defect's_time_in_r²SCAN": {"100 °C": "85%", "400 °C": "59%"}}, {"site": "O 88 (In3)", "hydrogen": [{"nearest_O_Å": 0.985, "next_O_Å": 1.77, "between_those_O_Å": 2.75, "nearest_O's_metals": "In at 2.28 Å (6 O), In at 2.29 Å (6 O), In at 2.34 Å (6 O)", "Bader_charge_e": 0.6}], "film's_change": {"furthest_move": "O by 1.23 Å", "move_over_0.5_Å": "7 O, 2 In and 3 Zn", "bonds_broken": "4 In–O, 1 Hf–O and 2 Zn–O", "bonds_made": "5 In–O and 2 Zn–O"}, "over_the_lowest_eV": {"r²SCAN": 0.05, "HSE06": 0.1, "DD-PBE0": 0.1, "HISS": 0.1, "HSE06, relaxed": 0.09}, "share_of_the_defect's_time_in_r²SCAN": {"100 °C": "11%", "400 °C": "16%"}}], "lowest_way_across_in_r²SCAN": {"steps": 16, "sites": "O 62 (In2Zn2), O 133 (In2HfZn), O 80 (In3Zn), O 111 (In2Zn), O 126 (In2Zn2), O 88 (In3), O 101 (In2Zn), O 78 (In2HfZn), O 62 (In2Zn2)"}, "limiting_steps": [{"step": "the proton turns on its O", "top": "a saddle", "sites": ["In2Zn2"], "H_moves_Å": 2.4, "film's_change": {"furthest_move": "O by 0.55 Å", "move_over_0.5_Å": "1 O", "bonds_made": "1 Zn–O"}, "hydrogen": [{"nearest_O_Å": 0.984, "next_O_Å": 1.77, "between_those_O_Å": 2.73, "nearest_O's_metals": "In at 2.04 Å (6 O), In at 2.11 Å (6 O)", "Bader_charge_e": 0.59}], "atoms_within_3.5_Å_of_the_moving_H_xyz": "H 0.00 0.00 0.00; O -0.49 0.40 -0.75; O 1.15 -0.43 1.27; Zn -0.62 -1.42 1.34; In 1.04 1.86 -0.87; O 0.08 2.34 0.98; O 2.05 -0.32 -1.49; In -2.31 -0.27 -1.38; O -2.42 -1.38 0.58; Hf 3.02 -0.48 0.40; O -0.94 -0.16 2.97; O 0.10 -3.17 0.96; O 2.81 1.79 0.30; In -1.90 2.81 0.07; Zn 1.28 -1.92 -2.53; O -2.53 1.63 1.76", "imaginary_wavenumber_cm⁻¹": 71, "over_the_lowest_site_eV": {"r²SCAN": 1.19, "HSE06": 1.29, "DD-PBE0": 1.29, "HISS": 1.49, "HSE06, relaxed": 1.25}, "prefactor_from_r²SCAN's_lowest_site_THz": {"100 °C": 1100.0, "200 °C": 930.0, "300 °C": 830.0, "400 °C": 770.0}, "share_of_the_network's_resistance_in_r²SCAN": {"100 °C": "55%", "400 °C": "12%"}, "sets_the_barrier_in": ["r²SCAN"]}, {"step": "the proton turns on its O", "top": "a saddle", "sites": ["In2Zn2"], "H_moves_Å": 1.45, "film's_change": {"furthest_move": "Zn by 1.05 Å", "move_over_0.5_Å": "2 Zn, 9 O and 3 In", "bonds_broken": "4 In–O, 2 Hf–O and 3 Zn–O", "bonds_made": "5 In–O and 2 Zn–O"}, "hydrogen": [{"nearest_O_Å": 0.992, "next_O_Å": 1.83, "between_those_O_Å": 2.76, "nearest_O's_metals": "Zn at 2.04 Å (4 O), In at 2.11 Å (5 O)", "Bader_charge_e": 0.6}], "atoms_within_3.5_Å_of_the_moving_H_xyz": "H 0.00 0.00 0.00; O 0.76 0.60 -0.22; O -0.79 -1.56 0.53; In 1.83 -1.06 -0.97; O -0.39 1.15 2.07; Zn 1.48 1.12 1.63; O 0.18 -1.02 -2.33; In -1.41 2.15 0.36; Zn -0.98 -0.67 2.33; O -1.78 1.24 -1.62; Zn 0.74 0.94 -2.70; In -1.39 -2.24 -1.37; O 2.10 -2.58 0.51", "imaginary_wavenumber_cm⁻¹": 40, "over_the_lowest_site_eV": {"r²SCAN": 1.01, "HSE06": 1.02, "DD-PBE0": 1.03, "HISS": 1.08}, "prefactor_from_r²SCAN's_lowest_site_THz": {"100 °C": 18.0, "200 °C": 18.0, "300 °C": 17.0, "400 °C": 17.0}, "share_of_the_network's_resistance_in_r²SCAN": {"100 °C": "12%", "400 °C": "26%"}, "notes": ["Here, a run in relaxed HSE06 failed."]}, {"step": "the proton moves to another O", "top": "a saddle", "sites": ["In2HfZn", "In3Zn"], "H_moves_Å": 2.41, "film's_change": {"furthest_move": "O by 1.50 Å", "move_over_0.5_Å": "2 O, 2 Zn and 1 In", "bonds_broken": "3 In–O and 3 Zn–O", "bonds_made": "1 In–O and 3 Zn–O"}, "hydrogen": [{"nearest_O_Å": 1.149, "next_O_Å": 1.27, "between_those_O_Å": 2.38, "nearest_O's_metals": "In at 2.11 Å (6 O), Hf at 2.26 Å (7 O), Zn at 2.33 Å (4 O), In at 2.33 Å (6 O)", "Bader_charge_e": 0.59}], "atoms_within_3.5_Å_of_the_moving_H_xyz": "H 0.00 0.00 0.00; O 0.03 -0.80 0.83; O -0.45 0.71 -0.95; In -2.12 -0.09 0.25; Zn 0.40 2.26 0.05; In 1.04 -1.99 -0.58; O -1.55 1.02 1.94; Zn 2.06 -0.19 1.78; O 1.75 1.69 1.41; O 1.41 -0.90 -2.42; In -0.47 0.00 -2.98; Hf -0.73 -0.58 2.95; O 2.86 -1.27 0.41; O -2.57 -1.27 1.95; O -1.40 3.19 0.10", "imaginary_wavenumber_cm⁻¹": 643, "over_the_lowest_site_eV": {"r²SCAN": 1.17, "HSE06": 1.22, "DD-PBE0": 1.23, "HISS": 1.39, "HSE06, relaxed": 1.22}, "prefactor_from_r²SCAN's_lowest_site_THz": {"100 °C": 1500.0, "200 °C": 680.0, "300 °C": 420.0, "400 °C": 310.0}, "share_of_the_network's_resistance_in_r²SCAN": {"100 °C": "21%", "400 °C": "22%"}}, {"step": "the proton turns on its O", "top": "a saddle", "sites": ["Hf2Zn"], "H_moves_Å": 2.43, "film's_change": {"furthest_move": "O by 1.65 Å", "move_over_0.5_Å": "4 O and 1 Zn", "bonds_broken": "1 In–O, 1 Hf–O and 3 Zn–O", "bonds_made": "1 In–O, 1 Hf–O and 2 Zn–O"}, "hydrogen": [{"nearest_O_Å": 0.97, "next_O_Å": 2.42, "between_those_O_Å": 2.78, "nearest_O's_metals": "Hf at 2.11 Å (6 O), Hf at 2.15 Å (6 O)", "Bader_charge_e": 0.6}], "atoms_within_3.5_Å_of_the_moving_H_xyz": "H 0.00 0.00 0.00; O -0.01 0.03 -0.97; O -0.66 -2.28 0.43; O -1.32 0.60 1.94; Hf 0.25 -2.00 -1.49; O 1.90 -1.78 -0.19; In -0.46 2.36 1.21; Hf -1.64 0.96 -2.02; O 2.03 1.10 1.61; O -0.81 2.57 -1.07; In 3.18 -0.45 0.73; Zn 0.88 -2.80 1.52; O -3.11 1.13 -0.60", "imaginary_wavenumber_cm⁻¹": 140, "over_the_lowest_site_eV": {"r²SCAN": 1.25, "HSE06": 1.18, "DD-PBE0": 1.19, "HISS": 1.22, "HSE06, relaxed": 1.18}, "prefactor_from_r²SCAN's_lowest_site_THz": {"100 °C": 13.0, "200 °C": 14.0, "300 °C": 15.0, "400 °C": 15.0}, "share_of_the_network's_resistance_in_r²SCAN": {"100 °C": "0%", "400 °C": "3%"}, "sets_the_barrier_in": ["DD-PBE0", "HSE06, relaxed"]}, {"step": "the proton moves to another O", "top": "a saddle", "sites": ["In2Hf", "Hf2Zn"], "H_moves_Å": 2.01, "film's_change": {"furthest_move": "Zn by 0.25 Å"}, "hydrogen": [{"nearest_O_Å": 1.198, "next_O_Å": 1.28, "between_those_O_Å": 2.48, "nearest_O's_metals": "Hf at 2.15 Å (6 O), In at 2.24 Å (6 O), In at 2.38 Å (5 O)", "Bader_charge_e": 0.62}], "atoms_within_3.5_Å_of_the_moving_H_xyz": "H 0.00 0.00 0.00; O 1.16 0.19 0.22; O -1.26 -0.17 -0.20; Zn -1.32 0.86 -1.81; O -0.36 -2.13 1.45; In 0.77 -0.72 2.38; O 0.68 -2.37 -1.09; Hf -1.89 -2.10 -0.01; Hf 1.96 2.05 -0.52; In 2.46 -1.39 -0.68; O 0.21 2.90 -0.01; O -0.42 0.90 3.08; O -0.47 -0.19 -3.23", "imaginary_wavenumber_cm⁻¹": 985, "over_the_lowest_site_eV": {"r²SCAN": 1.15, "HSE06": 1.18, "DD-PBE0": 1.19, "HISS": 1.31, "HSE06, relaxed": 1.17}, "prefactor_from_r²SCAN's_lowest_site_THz": {"100 °C": 1500.0, "200 °C": 520.0, "300 °C": 280.0, "400 °C": 180.0}, "share_of_the_network's_resistance_in_r²SCAN": {"100 °C": "0%", "400 °C": "0%"}, "sets_the_barrier_in": ["HSE06", "HISS"]}], "long-range_barrier_eV": {"r²SCAN": 1.19, "HSE06": 1.18, "DD-PBE0": 1.19, "HISS": 1.31, "HSE06, relaxed": 1.18}, "its_range_across_methods": {"eV": 0.13, "percent_of_their_mean": 11}, "that_barrier_plus_the_lowest_site's_formation_energy_eV": {"r²SCAN": 0.29, "HSE06": 0.4, "DD-PBE0": 0.73, "HISS": 0.78, "HSE06, relaxed": 0.44}, "level_(+1/−1)_between_the_lowest_forms,_with_H⁻_alone_at_−1,_from_the_conduction_edge_eV": {"r²SCAN": 0.85, "HSE06": 0.71, "DD-PBE0": 0.39, "HISS": 0.39, "HSE06, relaxed": 0.67}, "that_level_with_the_lower_of_H⁻_and_a_hydroxyl_beside_two_trapped_electrons_eV": {"r²SCAN": 0.83, "HSE06": 0.65, "DD-PBE0": 0.34, "HISS": 0.39, "HSE06, relaxed": 0.58}, "methods_agree_on_that_one's_sign": true, "note_on_it": "In r²SCAN it rests on a shallow trap, whose electrons the band may take in a larger cell.", "diffusivity": {"100 °C": {"log10_of_D_in_cm²/s": {"r²SCAN": -15.6, "HSE06": -16.5, "DD-PBE0": -16.6, "HISS": -17.7, "HSE06, relaxed": -16.2}, "range_in_decades": 2.1, "log10_of_D_at_the_edge": "the same", "proton's_over_deuteron's_in_r²SCAN": 1.6}, "200 °C": {"log10_of_D_in_cm²/s": {"r²SCAN": -12.6, "HSE06": -13.1, "DD-PBE0": -13.2, "HISS": -14.2, "HSE06, relaxed": -12.9}, "range_in_decades": 1.7, "log10_of_D_at_the_edge": "the same", "proton's_over_deuteron's_in_r²SCAN": 1.5}, "300 °C": {"log10_of_D_in_cm²/s": {"r²SCAN": -10.6, "HSE06": -10.9, "DD-PBE0": -11.0, "HISS": -12.0, "HSE06, relaxed": -10.8}, "range_in_decades": 1.4, "log10_of_D_at_the_edge": "the same", "proton's_over_deuteron's_in_r²SCAN": 1.4}, "400 °C": {"log10_of_D_in_cm²/s": {"r²SCAN": -9.2, "HSE06": -9.4, "DD-PBE0": -9.5, "HISS": -10.3, "HSE06, relaxed": -9.4}, "range_in_decades": 1.1, "log10_of_D_at_the_edge": "the same", "proton's_over_deuteron's_in_r²SCAN": 1.4}}, "Arrhenius_fit_of_D": {"activation_energy_eV": {"r²SCAN": 1.06, "HSE06": 1.18, "DD-PBE0": 1.18, "HISS": 1.22, "HSE06, relaxed": 1.13}, "log10_of_D0_in_cm²/s": {"r²SCAN": -1.3, "HSE06": -0.6, "DD-PBE0": -0.6, "HISS": -1.2, "HSE06, relaxed": -0.9}}, "notes": ["The defect was undone at 53 minima of charge +1, and the film gained under 0.05 eV at each.", "At 1 of the converged sites and tops the run in relaxed HSE06 failed or moved away, so the HSE06 single point stands in, plus the others' mean change on relaxing."], "run_times": ["rough r²SCAN relaxations of a search, in our DFT code, 59 runs (145 atoms): 31 to 954 s each on 4 vCPUs (AMD EPYC, Intel Xeon).", "rough r²SCAN searches for saddles, from guesses or nudged elastic bands, with their descents, in our DFT code, 367 runs (146 atoms): 85 to 4,551 s each on 4 vCPUs (AMD EPYC, Intel Xeon).", "rough r²SCAN nudged elastic bands with twice the images, and their saddles and descents, in our DFT code, 4 runs (146 atoms): 381 to 1,041 s each on 8 vCPUs (AMD EPYC).", "r²SCAN relaxation and single point, in our DFT code, 5 runs (146 atoms): 217 to 415 s each on 8 vCPUs (AMD EPYC, Intel Xeon).", "single points in HSE06, DD-PBE0, HISS, with the search for lower states, in our DFT code, 19 runs (146 atoms): 42 to 98 s each on one H100.", "HSE06 relaxation and single point, in our DFT code, 5 runs (146 atoms): 23 to 45 s each on one H100.", "the whole cell's rough r²SCAN force constants, by finite differences, in our DFT code, 19 runs (146 atoms): 109 to 171 s each on one H100.", "r²SCAN saddle search and single point, in our DFT code, 14 runs (146 atoms): 252 to 819 s each on 8 vCPUs (AMD EPYC, Intel Xeon).", "HSE06 saddle search and single point, in our DFT code, 13 runs (146 atoms): 28 to 48 s each on one H100.", "the molecule H₂ in each method, in our DFT code (2 atoms): 128 s on 8 vCPUs (AMD EPYC)."]}